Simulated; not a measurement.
{"material": "amorphous Ga₀.₇La₀.₃O₁.₅ on Si", "family": "amorphous insulators on silicon, germanium and other cubic channels", "design": {"channel": "Si", "host": "Ga", "guest": "La", "share": 0.3, "nitrogen": 0}, "what": "one periodic stack of amorphous Ga₀.₇La₀.₃O₁.₅ and Si(001), with two interfaces", "formula": "Ga35La15O91Si88", "method": "A stack is periodic, with two abrupt interfaces on Si(001), and has no native oxide, interlayer, hydrogen or fixed charge. The insulator has just enough extra anions to take the electrons of the faces' cut bonds. The insulator was melted and quenched between the faces by the learned potential PET-MAD, with every mass set to 25 u, under restraints that keep the channel whole, its back bonds free of anions, the anions apart and the film unpolarised. Then r²SCAN relaxed it for up to about eight steps at one k-point, with the channel's inner planes held, and lined up the two sides by the potentials at their atoms. The insulator's edges are medians over 6 cells of the glass alone, which PET-MAD quenched and r²SCAN relaxed. They are from PBE0 with 1/ε∞ of exact exchange, in one snapshot of PET-MAD's zero-point and 300 K vibrations. The channel's edges are HSE06's at r²SCAN's lattice, with the valence edge raised as spin–orbit coupling raises r²SCAN's. The code is our DFT code, but for the channel's lattice and spin–orbit shift and the glass's ε∞, which are VASP's.", "check_against_measurements": {"summary": "This method failed its check, against internal photoemission from one group on 12 channels and photoemission from seven groups on silicon. Between channels, a change in the insulator's conduction edge over the channel's valence edge was 0.68 eV off (root mean square), where 0.5 was allowed and predicting no change gives 0.70. A change of insulator was 0.69 eV off for electrons, against 0.64, and 0.87 for holes, against 0.92. Without silica, both were about twice as far off as predicting no change. Against internal photoemission, the conduction edges of insulators other than silica lay 0.5 eV too low on silicon, on average, and 0.5 eV too high on germanium. Barriers for holes were 0.7 eV too high on average, and Al₂O₃'s and HfO₂'s on silicon 0.9 to 2.3 eV too high. Nine of the alloy channels weren't compared, SiGe among them. The channel's gap, which the barrier for electrons subtracts, is unchecked, as are the density, the permittivity and the bonds.", "properties": {}}, "caveats": ["The potential feels no long-range field, and it sets where the ions near the interface end up, and so the interface's dipole. Melting eight pairs again in r²SCAN moved their mean barriers by up to 0.7 eV, and the standard errors leave that out.", "A stack has a gap if r²SCAN gives it over 0.3 eV at its one k-point. The others are averaged in, and the mean is unsound if they are the majority.", "By our own rule, a cell is partly crystallised if its cations' strongest Bragg peak is over half a perfect crystal's. Glassy ones have 0.15 to 0.4 of it, and some lie between.", "The hybrid's gaps of these glasses can miss those of real films by about 2 eV either way. Silica's is 9.9 eV against a measured 8.9 (Afanas'ev and Stesmans, 2000)."], "this_stack": {"electron_barrier_ev": 0.45, "hole_barrier_ev": 3.497, "r2scan_gap_at_one_k_point_ev": 1.035}, "mean_of_all_stacks": {"electron_barrier_ev": 0.481, "hole_barrier_ev": 3.467, "percent_with_a_gap": 90.0}, "partly_crystallised": false, "strongest_bragg_peak_of_the_cations": 0.208, "mean_atom_of_the_channel_faces": {"bonds_to_insulator_anions": 2.0, "bonds_to_insulator_cations": 0.0, "bonds_along_the_face": 0.0, "share_with_under_four_bonds": 0.0}, "largest_force_left_ev_angstrom": 0.074, "quench_ps": 14.1, "structure_from_learned_potential": {"lattice_angstrom": [[10.88, 0.0, 0.0], [0.0, 10.88, 0.0], [0.0, 0.0, 32.5]], "sites_fractional": [["Si", 0.0233, 0.0149, 0.4193], ["Si", 0.2235, 0.2311, 0.4139], ["Si", 0.0183, 0.5157, 0.4212], ["Si", 0.2137, 0.7337, 0.4222], ["Si", 0.5074, 0.031, 0.4177], ["Si", 0.7244, 0.2282, 0.4169], ["Si", 0.5184, 0.5115, 0.4265], ["Si", 0.7222, 0.7249, 0.4217], ["Si", 0.1192, 0.3785, 0.3757], ["Si", 0.3691, 0.1276, 0.3732], ["Si", 0.12, 0.8715, 0.3757], ["Si", 0.3711, 0.6231, 0.3842], ["Si", 0.6215, 0.3789, 0.3785], ["Si", 0.8738, 0.1203, 0.3788], ["Si", 0.6154, 0.8718, 0.3808], ["Si", 0.8695, 0.6215, 0.3798], ["Si", 0.995, 0.2491, 0.3353], ["Si", 0.2481, 0.995, 0.3339], ["Si", 0.9928, 0.7463, 0.3355], ["Si", 0.2524, 0.5013, 0.3366], ["Si", 0.4996, 0.2534, 0.3346], ["Si", 0.7464, 0.9945, 0.3369], ["Si", 0.4933, 0.7472, 0.3377], ["Si", 0.75, 0.4985, 0.3357], ["Si", 0.125, 0.125, 0.2929], ["Si", 0.375, 0.375, 0.2929], ["Si", 0.125, 0.625, 0.2929], ["Si", 0.375, 0.875, 0.2929], ["Si", 0.625, 0.125, 0.2929], ["Si", 0.875, 0.375, 0.2929], ["Si", 0.625, 0.625, 0.2929], ["Si", 0.875, 0.875, 0.2929], ["Si", 0.0, 0.0, 0.2511], ["Si", 0.25, 0.25, 0.2511], ["Si", 0.0, 0.5, 0.2511], ["Si", 0.25, 0.75, 0.2511], ["Si", 0.5, 0.0, 0.2511], ["Si", 0.75, 0.25, 0.2511], ["Si", 0.5, 0.5, 0.2511], ["Si", 0.75, 0.75, 0.2511], ["Si", 0.125, 0.375, 0.2092], ["Si", 0.375, 0.125, 0.2092], ["Si", 0.125, 0.875, 0.2092], ["Si", 0.375, 0.625, 0.2092], ["Si", 0.625, 0.375, 0.2092], ["Si", 0.875, 0.125, 0.2092], ["Si", 0.625, 0.875, 0.2092], ["Si", 0.875, 0.625, 0.2092], ["Si", 0.0, 0.25, 0.1674], ["Si", 0.25, 0.0, 0.1674], ["Si", 0.0, 0.75, 0.1674], ["Si", 0.25, 0.5, 0.1674], ["Si", 0.5, 0.25, 0.1674], ["Si", 0.75, 0.0, 0.1674], ["Si", 0.5, 0.75, 0.1674], ["Si", 0.75, 0.5, 0.1674], ["Si", 0.125, 0.125, 0.1255], ["Si", 0.375, 0.375, 0.1255], ["Si", 0.125, 0.625, 0.1255], ["Si", 0.375, 0.875, 0.1255], ["Si", 0.625, 0.125, 0.1255], ["Si", 0.875, 0.375, 0.1255], ["Si", 0.625, 0.625, 0.1255], ["Si", 0.875, 0.875, 0.1255], ["Si", 0.9991, 0.9976, 0.0823], ["Si", 0.2578, 0.2476, 0.0822], ["Si", 0.0022, 0.4975, 0.0839], ["Si", 0.2529, 0.7477, 0.0836], ["Si", 0.5015, 0.9975, 0.0833], ["Si", 0.7574, 0.2439, 0.083], ["Si", 0.4994, 0.4954, 0.0838], ["Si", 0.7514, 0.7525, 0.0835], ["Si", 0.1315, 0.3773, 0.0417], ["Si", 0.3868, 0.1217, 0.0387], ["Si", 0.1272, 0.8702, 0.0419], ["Si", 0.3737, 0.6185, 0.0414], ["Si", 0.6278, 0.3681, 0.0439], ["Si", 0.8794, 0.1215, 0.0367], ["Si", 0.6217, 0.8712, 0.0406], ["Si", 0.8795, 0.6264, 0.0433], ["Si", 0.0412, 0.2273, 0.0004], ["Si", 0.2393, 0.0083, 0.0011], ["Si", 0.0217, 0.7269, 0.0001], ["Si", 0.233, 0.518, 0.9967], ["Si", 0.5302, 0.2351, 0.9961], ["Si", 0.7238, 0.0153, 0.9982], ["Si", 0.5202, 0.7155, 0.0003], ["Si", 0.7365, 0.5131, 0.0061], ["Ga", 0.4016, 0.9215, 0.7529], ["O", 0.7866, 0.8964, 0.6535], ["O", 0.9496, 0.227, 0.8731], ["O", 0.7687, 0.1514, 0.6539], ["O", 0.4816, 0.5877, 0.7767], ["O", 0.6323, 0.1283, 0.982], ["O", 0.5632, 0.0568, 0.8772], ["O", 0.7354, 0.3618, 0.8888], ["Ga", 0.4746, 0.3804, 0.713], ["O", 0.0494, 0.971, 0.7962], ["Ga", 0.2567, 0.4493, 0.6764], ["La", 0.9277, 0.4196, 0.9104], ["O", 0.0052, 0.2906, 0.6332], ["La", 0.6029, 0.4975, 0.9133], ["O", 0.949, 0.8453, 0.5363], ["Ga", 0.4296, 0.3642, 0.8084], ["O", 0.1167, 0.4747, 0.7088], ["O", 0.384, 0.5277, 0.7077], ["O", 0.2234, 0.5117, 0.6272], ["O", 0.2007, 0.1216, 0.8886], ["O", 0.1239, 0.6217, 0.9843], ["O", 0.7161, 0.6796, 0.9012], ["La", 0.0663, 0.2137, 0.5759], ["La", 0.5387, 0.2275, 0.6168], ["O", 0.9792, 0.0447, 0.9434], ["Ga", 0.3294, 0.0126, 0.6135], ["O", 0.5319, 0.9705, 0.7887], ["La", 0.5611, 0.86, 0.6547], ["O", 0.7379, 0.553, 0.8241], ["O", 0.3683, 0.8494, 0.6135], ["Ga", 0.8262, 0.6631, 0.8599], ["O", 0.4417, 0.8691, 0.5305], ["Ga", 0.5497, 0.0094, 0.546], ["O", 0.6245, 0.6068, 0.9905], ["O", 0.6593, 0.5461, 0.5977], ["O", 0.2844, 0.2876, 0.454], ["O", 0.5383, 0.345, 0.7634], ["O", 0.6192, 0.6225, 0.4393], ["O", 0.3473, 0.3017, 0.6812], ["O", 0.9788, 0.0059, 0.6975], ["Ga", 0.7931, 0.8372, 0.5127], ["O", 0.4208, 0.0782, 0.6568], ["O", 0.075, 0.5756, 0.7998], ["O", 0.039, 0.2822, 0.9531], ["O", 0.1674, 0.7902, 0.5496], ["O", 0.3935, 0.1948, 0.8209], ["O", 0.5889, 0.3726, 0.6714], ["O", 0.6151, 0.6497, 0.6791], ["Ga", 0.9048, 0.9035, 0.9303], ["O", 0.6197, 0.126, 0.4284], ["Ga", 0.7956, 0.0203, 0.696], ["Ga", 0.791, 0.0173, 0.6136], ["O", 0.7855, 0.4554, 0.9637], ["O", 0.7898, 0.7821, 0.4607], ["O", 0.9697, 0.6079, 0.8822], ["Ga", 0.6652, 0.9122, 0.759], ["O", 0.5939, 0.183, 0.5351], ["O", 0.3634, 0.8796, 0.882], ["Ga", 0.5397, 0.1083, 0.8237], ["O", 0.2696, 0.951, 0.9567], ["La", 0.7513, 0.1513, 0.8862], ["Ga", 0.6666, 0.5119, 0.6522], ["Ga", 0.2302, 0.9577, 0.9021], ["O", 0.6565, 0.7446, 0.7601], ["O", 0.154, 0.1306, 0.9958], ["La", 0.5793, 0.859, 0.9061], ["Ga", 0.3744, 0.78, 0.8375], ["Ga", 0.0873, 0.898, 0.5055], ["O", 0.4563, 0.3845, 0.5732], ["O", 0.827, 0.4612, 0.6569], ["O", 0.988, 0.9544, 0.4631], ["O", 0.6271, 0.9858, 0.7089], ["O", 0.204, 0.0192, 0.5154], ["Ga", 0.6119, 0.6513, 0.8062], ["Ga", 0.0481, 0.1568, 0.9109], ["La", 0.3258, 0.3088, 0.9044], ["Ga", 0.9825, 0.9152, 0.747], ["O", 0.539, 0.7442, 0.8454], ["O", 0.1154, 0.6253, 0.4355], ["Ga", 0.9825, 0.8875, 0.8408], ["O", 0.8834, 0.2809, 0.7202], ["O", 0.4868, 0.4511, 0.4713], ["Ga", 0.042, 0.9694, 0.6464], ["Ga", 0.3317, 0.9342, 0.4912], ["O", 0.3669, 0.6133, 0.5576], ["Ga", 0.5246, 0.6598, 0.7263], ["O", 0.4725, 0.7494, 0.9552], ["O", 0.9439, 0.6257, 0.5949], ["O", 0.2379, 0.8126, 0.4655], ["O", 0.8918, 0.7581, 0.816], ["O", 0.15, 0.4178, 0.8759], ["La", 0.3842, 0.2604, 0.5118], ["Ga", 0.3037, 0.4663, 0.5805], ["La", 0.5608, 0.5614, 0.5302], ["O", 0.4004, 0.097, 0.5704], ["Ga", 0.9398, 0.6462, 0.7746], ["O", 0.8678, 0.5345, 0.7419], ["O", 0.4331, 0.8007, 0.7147], ["O", 0.4885, 0.3046, 0.9541], ["O", 0.8529, 0.9252, 0.8762], ["Ga", 0.1223, 0.4265, 0.8206], ["O", 0.9528, 0.0294, 0.6006], ["O", 0.3119, 0.0524, 0.7379], ["O", 0.7503, 0.9429, 0.9546], ["O", 0.1256, 0.1229, 0.427], ["O", 0.8215, 0.9713, 0.7534], ["O", 0.7771, 0.4858, 0.5259], ["La", 0.1699, 0.6453, 0.8997], ["Ga", 0.3293, 0.7735, 0.5651], ["La", 0.7748, 0.3578, 0.781], ["O", 0.2847, 0.6393, 0.8427], ["O", 0.9705, 0.7715, 0.9559], ["O", 0.8861, 0.2357, 0.5304], ["O", 0.9717, 0.4423, 0.4614], ["O", 0.4629, 0.4119, 0.862], ["O", 0.0599, 0.8058, 0.6358], ["O", 0.6885, 0.1902, 0.8167], ["Ga", 0.745, 0.1555, 0.5111], ["O", 0.7115, 0.9877, 0.5171], ["Ga", 0.8004, 0.5949, 0.5695], ["O", 0.0187, 0.7532, 0.7361], ["La", 0.1928, 0.1443, 0.7916], ["La", 0.2569, 0.6246, 0.7668], ["Ga", 0.865, 0.3765, 0.4966], ["La", 0.9718, 0.6117, 0.673], ["Ga", 0.0424, 0.3329, 0.7321], ["O", 0.7137, 0.7276, 0.5462], ["O", 0.0251, 0.3175, 0.7902], ["O", 0.2782, 0.4791, 0.9508], ["Ga", 0.2788, 0.1405, 0.6894], ["O", 0.3067, 0.8336, 0.7892], ["O", 0.4432, 0.0239, 0.4635], ["O", 0.6274, 0.0093, 0.5982], ["O", 0.2703, 0.4002, 0.7911], ["Ga", 0.0278, 0.7671, 0.5814], ["O", 0.2183, 0.3463, 0.552], ["O", 0.7604, 0.2679, 0.4652], ["O", 0.1518, 0.2076, 0.724], ["O", 0.1855, 0.0683, 0.6398], ["Ga", 0.867, 0.2944, 0.6636], ["O", 0.1036, 0.8598, 0.8804]]}, "structure_after_r2scan": {"lattice_angstrom": [[10.88, 0.0, 0.0], [0.0, 10.88, 0.0], [0.0, 0.0, 32.5]], "sites_fractional": [["Si", 0.0245, 0.0184, 0.4186], ["Si", 0.2238, 0.2341, 0.4133], ["Si", 0.0194, 0.5206, 0.4199], ["Si", 0.2158, 0.7371, 0.4208], ["Si", 0.5101, 0.0356, 0.4172], ["Si", 0.7267, 0.2325, 0.415], ["Si", 0.5215, 0.515, 0.4245], ["Si", 0.7251, 0.7272, 0.4197], ["Si", 0.1193, 0.381, 0.3755], ["Si", 0.3697, 0.1297, 0.3733], ["Si", 0.1208, 0.8746, 0.3753], ["Si", 0.3723, 0.6251, 0.3838], ["Si", 0.6226, 0.3818, 0.3772], ["Si", 0.8749, 0.1222, 0.3782], ["Si", 0.616, 0.8747, 0.3807], ["Si", 0.8702, 0.6231, 0.3786], ["Si", 0.9966, 0.2504, 0.3349], ["Si", 0.2496, 0.9966, 0.3337], ["Si", 0.9948, 0.7478, 0.335], ["Si", 0.2528, 0.5023, 0.3362], ["Si", 0.5004, 0.2536, 0.3342], ["Si", 0.7471, 0.9962, 0.3365], ["Si", 0.4947, 0.7484, 0.3373], ["Si", 0.7515, 0.4997, 0.3346], ["Si", 0.125, 0.125, 0.2929], ["Si", 0.375, 0.375, 0.2929], ["Si", 0.125, 0.625, 0.2929], ["Si", 0.375, 0.875, 0.2929], ["Si", 0.625, 0.125, 0.2929], ["Si", 0.875, 0.375, 0.2929], ["Si", 0.625, 0.625, 0.2929], ["Si", 0.875, 0.875, 0.2929], ["Si", 0.0, 0.0, 0.2511], ["Si", 0.25, 0.25, 0.2511], ["Si", 0.0, 0.5, 0.2511], ["Si", 0.25, 0.75, 0.2511], ["Si", 0.5, 0.0, 0.2511], ["Si", 0.75, 0.25, 0.2511], ["Si", 0.5, 0.5, 0.2511], ["Si", 0.75, 0.75, 0.2511], ["Si", 0.125, 0.375, 0.2092], ["Si", 0.375, 0.125, 0.2092], ["Si", 0.125, 0.875, 0.2092], ["Si", 0.375, 0.625, 0.2092], ["Si", 0.625, 0.375, 0.2092], ["Si", 0.875, 0.125, 0.2092], ["Si", 0.625, 0.875, 0.2092], ["Si", 0.875, 0.625, 0.2092], ["Si", 0.0, 0.25, 0.1674], ["Si", 0.25, 0.0, 0.1674], ["Si", 0.0, 0.75, 0.1674], ["Si", 0.25, 0.5, 0.1674], ["Si", 0.5, 0.25, 0.1674], ["Si", 0.75, 0.0, 0.1674], ["Si", 0.5, 0.75, 0.1674], ["Si", 0.75, 0.5, 0.1674], ["Si", 0.125, 0.125, 0.1255], ["Si", 0.375, 0.375, 0.1255], ["Si", 0.125, 0.625, 0.1255], ["Si", 0.375, 0.875, 0.1255], ["Si", 0.625, 0.125, 0.1255], ["Si", 0.875, 0.375, 0.1255], ["Si", 0.625, 0.625, 0.1255], ["Si", 0.875, 0.875, 0.1255], ["Si", 0.0003, 0.9962, 0.0827], ["Si", 0.2559, 0.2505, 0.0825], ["Si", 0.0015, 0.4991, 0.0842], ["Si", 0.2512, 0.7491, 0.083], ["Si", 0.5028, 0.9983, 0.0826], ["Si", 0.7551, 0.2459, 0.0837], ["Si", 0.4979, 0.4974, 0.0836], ["Si", 0.7503, 0.7538, 0.0826], ["Si", 0.1307, 0.3818, 0.0413], ["Si", 0.3876, 0.1289, 0.0399], ["Si", 0.1283, 0.8735, 0.0403], ["Si", 0.3721, 0.6206, 0.0404], ["Si", 0.6279, 0.3711, 0.0442], ["Si", 0.8789, 0.1227, 0.039], ["Si", 0.6229, 0.8735, 0.0376], ["Si", 0.8812, 0.628, 0.0432], ["Si", 0.0383, 0.2272, 0.0031], ["Si", 0.2446, 0.0161, 0.0018], ["Si", 0.0197, 0.7301, 0.9992], ["Si", 0.2299, 0.522, 0.9952], ["Si", 0.5291, 0.2416, 0.9964], ["Si", 0.7272, 0.0251, 0.9976], ["Si", 0.5189, 0.7147, 0.9985], ["Si", 0.7382, 0.5141, 0.0065], ["Ga", 0.3998, 0.9335, 0.7495], ["O", 0.7924, 0.9022, 0.651], ["O", 0.949, 0.2274, 0.8748], ["O", 0.7748, 0.1598, 0.6494], ["O", 0.4814, 0.6056, 0.7753], ["O", 0.63, 0.1337, 0.9828], ["O", 0.562, 0.0639, 0.8722], ["O", 0.7407, 0.3786, 0.8858], ["Ga", 0.4722, 0.3918, 0.7099], ["O", 0.0469, 0.9856, 0.7944], ["Ga", 0.2561, 0.4644, 0.6739], ["La", 0.9301, 0.4237, 0.9113], ["O", 0.0094, 0.2972, 0.6294], ["La", 0.6042, 0.5089, 0.9142], ["O", 0.9561, 0.8461, 0.5346], ["Ga", 0.4296, 0.3798, 0.8066], ["O", 0.1139, 0.4889, 0.7052], ["O", 0.3837, 0.5412, 0.7058], ["O", 0.2362, 0.5242, 0.6237], ["O", 0.2064, 0.1317, 0.8873], ["O", 0.123, 0.6274, 0.9819], ["O", 0.7084, 0.6947, 0.8982], ["La", 0.0717, 0.2193, 0.5722], ["La", 0.5472, 0.2329, 0.6129], ["O", 0.0477, 0.0075, 0.9345], ["Ga", 0.3355, 0.0214, 0.6107], ["O", 0.5315, 0.9901, 0.7825], ["La", 0.5662, 0.8644, 0.6521], ["O", 0.7331, 0.5702, 0.8205], ["O", 0.3746, 0.8578, 0.6117], ["Ga", 0.8231, 0.6705, 0.8585], ["O", 0.4484, 0.8707, 0.5285], ["Ga", 0.557, 0.0122, 0.5425], ["O", 0.6258, 0.6074, 0.9912], ["O", 0.6586, 0.5666, 0.596], ["O", 0.2831, 0.2924, 0.4536], ["O", 0.5374, 0.3632, 0.7607], ["O", 0.6218, 0.626, 0.4385], ["O", 0.344, 0.3154, 0.6792], ["O", 0.9821, 0.0158, 0.6946], ["Ga", 0.8033, 0.8426, 0.5089], ["O", 0.4236, 0.0938, 0.6532], ["O", 0.0744, 0.5882, 0.7985], ["O", 0.0134, 0.2675, 0.9549], ["O", 0.1747, 0.7939, 0.5492], ["O", 0.3926, 0.2085, 0.8166], ["O", 0.587, 0.3807, 0.6684], ["O", 0.6186, 0.6571, 0.678], ["Ga", 0.9123, 0.9102, 0.9288], ["O", 0.622, 0.1313, 0.428], ["Ga", 0.7992, 0.031, 0.6922], ["Ga", 0.7976, 0.0202, 0.6101], ["O", 0.7826, 0.4595, 0.9627], ["O", 0.8, 0.7813, 0.4578], ["O", 0.9643, 0.6109, 0.8808], ["Ga", 0.6655, 0.9276, 0.7548], ["O", 0.6022, 0.1855, 0.533], ["O", 0.3543, 0.8868, 0.8845], ["Ga", 0.5375, 0.121, 0.8195], ["O", 0.2915, 0.9668, 0.9578], ["La", 0.7475, 0.1647, 0.8813], ["Ga", 0.6651, 0.5195, 0.6494], ["Ga", 0.2155, 0.9637, 0.9061], ["O", 0.6567, 0.7607, 0.7573], ["O", 0.1537, 0.1352, 0.9956], ["La", 0.57, 0.8717, 0.9066], ["Ga", 0.3683, 0.8025, 0.837], ["Ga", 0.0932, 0.9007, 0.5042], ["O", 0.4676, 0.3896, 0.5703], ["O", 0.8264, 0.4693, 0.6536], ["O", 0.9901, 0.9595, 0.4631], ["O", 0.6304, 0.9969, 0.7038], ["O", 0.2085, 0.022, 0.5145], ["Ga", 0.6088, 0.6747, 0.8049], ["Ga", 0.0523, 0.1581, 0.9107], ["La", 0.3291, 0.3118, 0.9027], ["Ga", 0.9822, 0.9304, 0.745], ["O", 0.5369, 0.7767, 0.8417], ["O", 0.1162, 0.6303, 0.434], ["Ga", 0.9857, 0.8971, 0.8392], ["O", 0.8845, 0.2963, 0.7169], ["O", 0.4915, 0.4537, 0.4694], ["Ga", 0.0479, 0.9775, 0.6441], ["Ga", 0.3357, 0.9376, 0.4902], ["O", 0.3754, 0.6182, 0.5546], ["Ga", 0.5247, 0.6717, 0.7244], ["O", 0.4753, 0.7346, 0.9514], ["O", 0.9445, 0.6351, 0.5946], ["O", 0.2414, 0.8161, 0.4643], ["O", 0.8894, 0.7702, 0.8156], ["O", 0.1502, 0.4246, 0.8731], ["La", 0.3937, 0.2662, 0.5088], ["Ga", 0.3151, 0.4709, 0.578], ["La", 0.5676, 0.5737, 0.5257], ["O", 0.4092, 0.1002, 0.5669], ["Ga", 0.9387, 0.6608, 0.7741], ["O", 0.8665, 0.5509, 0.7404], ["O", 0.4336, 0.8122, 0.7119], ["O", 0.4902, 0.309, 0.9534], ["O", 0.8616, 0.9444, 0.8754], ["Ga", 0.1226, 0.4374, 0.818], ["O", 0.959, 0.0335, 0.5977], ["O", 0.3072, 0.061, 0.7333], ["O", 0.7667, 0.9748, 0.9512], ["O", 0.1262, 0.1263, 0.4269], ["O", 0.8216, 0.9877, 0.75], ["O", 0.7801, 0.4882, 0.5264], ["La", 0.1709, 0.6478, 0.895], ["Ga", 0.3366, 0.7772, 0.5639], ["La", 0.768, 0.376, 0.7767], ["O", 0.2914, 0.6526, 0.8392], ["O", 0.9563, 0.7728, 0.9565], ["O", 0.8908, 0.2408, 0.5285], ["O", 0.9756, 0.4507, 0.4613], ["O", 0.464, 0.4203, 0.8608], ["O", 0.0639, 0.8131, 0.6348], ["O", 0.6849, 0.206, 0.8128], ["Ga", 0.752, 0.1588, 0.5083], ["O", 0.719, 0.9914, 0.5129], ["Ga", 0.803, 0.6045, 0.5681], ["O", 0.0152, 0.7671, 0.7351], ["La", 0.1931, 0.1533, 0.7882], ["La", 0.2581, 0.6403, 0.7656], ["Ga", 0.8672, 0.3825, 0.4953], ["La", 0.9621, 0.6283, 0.6731], ["Ga", 0.0436, 0.3458, 0.7295], ["O", 0.7203, 0.7346, 0.5421], ["O", 0.0273, 0.3287, 0.7874], ["O", 0.2721, 0.4785, 0.9493], ["Ga", 0.2788, 0.1537, 0.6859], ["O", 0.3044, 0.8537, 0.7876], ["O", 0.448, 0.0303, 0.4637], ["O", 0.6351, 0.0094, 0.5946], ["O", 0.2715, 0.4174, 0.7887], ["Ga", 0.0346, 0.7713, 0.5804], ["O", 0.2291, 0.3483, 0.5511], ["O", 0.7661, 0.2731, 0.463], ["O", 0.1512, 0.22, 0.7209], ["O", 0.1901, 0.0758, 0.6366], ["Ga", 0.8724, 0.304, 0.6599], ["O", 0.1127, 0.8532, 0.8738]]}, "definitions": "The barrier for holes is the channel's valence edge less the insulator's, and that for electrons is the insulator's conduction edge less the channel's. By our own rule, the glass's valence edge passes over one filled level for every 20 anions, which in oxides usually puts it 0.2 to 0.7 eV under the highest, and with nitrogen can put it further. Its conduction edge passes over up to as many empty levels that are spread over fewer than ten atoms.", "run_times": ["r²SCAN and HSE06 on the channel's crystal in our DFT code (8 atoms): 26 s on 16 vCPUs (Intel Xeon).", "melt, quench and vibrations of the glass with PET-MAD, 6 runs (110 atoms): 2,266 to 2,457 s each on 4 vCPUs (AMD EPYC).", "r²SCAN relaxation of the glass in our DFT code, 6 runs (110 atoms): 172 to 294 s each on 16 vCPUs (AMD EPYC, Intel Xeon).", "levels of the glass in our DFT code, once with HSE06 and twice with dielectric-dependent PBE0, 6 runs (110 atoms): 344 to 837 s each on 16 vCPUs (AMD EPYC, Intel Xeon).", "melt and quench of the insulator on the channel with PET-MAD, 10 runs (229 atoms): 842 to 1,359 s each on 16 vCPUs (AMD EPYC).", "r²SCAN relaxation of the stack in our DFT code, 10 runs (229 atoms): 112 to 418 s each on 16 vCPUs (AMD EPYC, Intel Xeon)."]}